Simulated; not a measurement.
{"formula": "C17H10ClF4N3", "space_group": "P-1", "property": "spin–orbit splittings at the band edges", "method": {"name": "r²SCAN with spin–orbit coupling", "program": "dft", "known_error": "In our tests on 11 semiconductors with no atom heavier than tellurium, r²SCAN's split-off energies were typically 5% under the measured ones (in Carrier and Wei, arXiv:cond-mat/0403409), while its gaps are usually too narrow, and its spin splittings have had only one test against measurement (Sakano et al., arXiv:1205.3005)."}, "notes": ["The bands, and so the gap, were made self-consistent with spin–orbit coupling, with no atom moved.", "The crystal has an inversion, which with time reversal keeps every level twofold, so no band's spins are split.", "Coordinates of k are in the reciprocal axes of the conventional cell.", "The remaining notes are on the crystal's structure and ground state.", "In a crystal of molecules, the gap in r²SCAN+rVV10 was typically 35 to 45% narrower than by G₀W₀ in our tests."], "structure": {"cell": {"a": 6.679, "b": 8.97, "c": 13.25, "alpha": 70.45, "beta": 79.75, "gamma": 75.9}, "sites": [["C", "2i", 0.004, 0.2172, 0.4674], ["C", "2i", 0.0385, 0.7567, 0.3548], ["C", "2i", 0.0723, 0.7607, 0.8357], ["C", "2i", 0.0724, 0.9267, 0.8099], ["C", "2i", 0.1019, 0.9506, 0.1654], ["C", "2i", 0.1025, 0.8063, 0.4306], ["C", "2i", 0.1316, 0.3186, 0.6096], ["C", "2i", 0.1471, 0.7856, 0.2441], ["C", "2i", 0.2146, 0.9719, 0.0686], ["C", "2i", 0.212, 0.6421, 0.1996], ["C", "2i", 0.2277, 0.3348, 0.506], ["C", "2i", 0.2556, 0.6879, 0.0787], ["C", "2i", 0.3705, 0.8298, 0.052], ["C", "2i", 0.3733, 0.6927, 0.2394], ["C", "2i", 0.4066, 0.7093, 0.7657], ["C", "2i", 0.4113, 0.8719, 0.7371], ["C", "2i", 0.4862, 0.2315, 0.8564], ["H", "2i", 0.1162, 0.7203, 0.0377], ["H", "2i", 0.1489, 0.5354, 0.2439], ["H", "2i", 0.1885, 0.0845, 0.0041], ["H", "2i", 0.3599, 0.5869, 0.0559], ["H", "2i", 0.3554, 0.3249, 0.8714], ["H", "2i", 0.4334, 0.6257, 0.3158], ["H", "2i", 0.4262, 0.1353, 0.8458], ["H", "2i", 0.4544, 0.8561, 0.9717], ["H", "2i", 0.4497, 0.0831, 0.3037], ["H", "2i", 0.4598, 0.3776, 0.2522], ["N", "2i", 0.166, 0.2859, 0.436], ["N", "2i", 0.2348, 0.6546, 0.8153], ["N", "2i", 0.2467, 0.9783, 0.7592], ["Cl", "2i", 0.1505, 0.3167, 0.1052], ["F", "2i", 0.058, 0.8343, 0.6031], ["F", "2i", 0.2069, 0.3713, 0.675], ["F", "2i", 0.2645, 0.8797, 0.4051], ["F", "2i", 0.395, 0.4022, 0.4744]], "relaxed_in": "r²SCAN+rVV10", "starting_structure": "a measured one from the Crystallography Open Database"}, "values": {"r²SCAN_gap_without_the_coupling_eV": 3.02, "r²SCAN_gap_with_the_coupling_eV": 3.02, "valence_top_at": "zone-boundary point k = (0.5, 0, 0)", "conduction_bottom_at": "near k = (0.02, −0.35, 0.26)", "valence_spin_splitting_meV": 0, "valence_spin_splitting_coefficient_α_eV_Å": 0, "conduction_spin_splitting_meV": 0, "conduction_spin_splitting_coefficient_α_eV_Å": 0}, "ground_state": {"method": "r²SCAN+rVV10", "program": "dft", "energy_above_hull_meV_per_atom": 376, "magnetic_order": "none"}, "notes_on_the_results": {"notes": ["Without the coupling, neither edge is a threefold level that lies clear of the other bands, so no split-off energy is given."]}, "run_times": {"this_property": ["r²SCAN single point, 2 runs (70 atoms): 19 s (18 k-points) and 43 s (64 k-points) on 16 vCPUs (Intel Xeon).", "r²SCAN single point with band energies, 2 runs (70 atoms, 18 k-points): 24 s (bands at 60 k-points) and 70 s (bands at 94 k-points) on 16 vCPUs.", "r²SCAN+SOC single point with band energies (70 atoms, 18 k-points, with a search for the band edges over many further k-points): 66 s on 16 vCPUs (Intel Xeon).", "Together these used 59 vCPU-minutes."]}}